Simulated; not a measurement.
{"material": "amorphous Si₉₄B₆ oxide", "nominal_atomic_percent": {"B": 2.02, "O": 66.33, "Si": 31.65}, "how_its_cells_were_made": "The learned potential PET-MAD-S 1.6 cooled 6 melts of about 101 atoms (starting temperature 4500 K) at 120 K/ps, with its pressure corrected to DFT's, to 45% of their starting temperature, and then to 300 K in a few ps. VASP, in r²SCAN+rVV10 without spin, then relaxed each glass's atoms and volume at 0 K. Springs kept the hot anions from pairing. So fast a quench leaves more disorder than a real glass has, and the composition may really crystallise or unmix.", "cell": "Number 3 of 6. One cell's values scatter about the glass's.", "atoms_in_the_cell": {"B": 2, "O": 67, "Si": 32}, "structure": {"method": "A learned potential's quench, last relaxed in r²SCAN+rVV10 by our DFT code.", "cubic_cell_side_angstrom": 11.294, "positions_angstrom": {"B": [[11.01, 10.58, 1.87], [3.12, 1.96, 4.69]], "O": [[10.82, 8.27, 7.51], [0.89, 0.62, 9.68], [10.41, 1.74, 8.11], [4.04, 8.06, 11.27], [8.76, 7.6, 5.95], [10.22, 9.53, 1.5], [7.34, 10.32, 9.73], [11.15, 6.92, 5.19], [3.12, 2.91, 1.65], [3.53, 5.45, 1.72], [3.64, 0.77, 5.08], [0.55, 2.97, 1.8], [6.38, 3.42, 5.45], [1.32, 3.03, 8.64], [10.16, 5.06, 3.44], [6.09, 3.42, 9.43], [8.29, 3.24, 3.67], [4.95, 5.73, 10.17], [8.93, 7.32, 0.74], [1.35, 10.76, 5.39], [7.32, 1.09, 4.84], [10.51, 0.85, 5.51], [2.02, 1.97, 3.86], [3.59, 3.06, 9.93], [5.43, 3.9, 0.57], [5.84, 10.02, 0.51], [3.07, 4.86, 7.94], [5.41, 5.95, 7.28], [6.24, 7.94, 9.78], [6.35, 7.3, 1.07], [7.73, 9.15, 2.19], [8.87, 8.18, 9.29], [9.77, 7.62, 3.17], [4.54, 1.45, 8.18], [5.15, 8.88, 2.75], [8.84, 2.73, 6.22], [3.7, 7.4, 8.82], [7.43, 5.34, 10.9], [1.54, 7.32, 0.28], [10.43, 9.5, 5.22], [7.53, 9.84, 5.21], [11.19, 5.17, 0.42], [3.27, 7.13, 3.58], [9.4, 3.56, 1.34], [11.0, 9.57, 9.87], [5.2, 3.57, 3.02], [6.16, 7.64, 5.31], [0.94, 6.6, 2.76], [7.81, 5.43, 2.23], [5.89, 11.13, 6.77], [2.64, 9.07, 1.95], [10.87, 2.74, 10.59], [0.35, 11.18, 0.81], [4.98, 5.43, 4.66], [3.44, 9.52, 4.53], [11.15, 11.01, 3.16], [1.9, 5.12, 10.18], [3.75, 3.09, 5.12], [3.38, 10.49, 7.05], [4.85, 10.35, 9.2], [3.55, 6.97, 6.24], [5.59, 1.1, 10.55], [2.12, 9.81, 10.77], [2.04, 4.49, 3.5], [8.48, 0.26, 7.05], [11.15, 6.88, 9.67], [7.04, 8.79, 7.52]], "Si": [[4.33, 4.0, 1.72], [0.79, 6.14, 10.76], [4.78, 7.33, 10.04], [4.65, 11.16, 7.79], [7.73, 2.65, 5.04], [2.94, 10.67, 5.5], [5.9, 10.79, 10.38], [5.08, 6.55, 5.78], [2.49, 4.0, 9.18], [1.88, 3.08, 2.69], [10.47, 8.24, 9.1], [10.86, 3.59, 0.67], [2.44, 5.94, 2.88], [10.32, 8.08, 5.98], [9.16, 8.42, 1.92], [7.64, 6.32, 0.88], [10.86, 6.52, 3.63], [7.39, 8.43, 5.98], [6.03, 4.6, 10.55], [8.92, 4.33, 2.69], [0.21, 2.03, 9.27], [3.83, 6.26, 7.69], [3.62, 8.66, 3.19], [7.41, 8.82, 9.07], [6.24, 8.86, 1.59], [4.95, 2.24, 9.54], [11.17, 10.86, 4.78], [9.61, 1.39, 6.76], [7.28, 11.23, 5.98], [0.72, 10.61, 10.61], [5.08, 3.84, 4.6], [2.57, 8.57, 0.4]]}}, "density": {"method": "The volume that VASP's r²SCAN+rVV10 gave after the learned potential's quench.", "known_error": "It was 4% from the measured density (root mean square) in 45 oxide glasses and dense films.", "g_per_cm3": 2.3}, "thermal_conductivity": {"method": "Calculated by the harmonic theory of Allen and Feldman, in r²SCAN+rVV10 without spin, by our plane-wave PAW DFT code. That relaxed the cell's atoms again at its volume, to 0.003 eV/Å, and found its force constants by perturbation theory, at 500 eV and Γ. They were interpolated to 4×4×4 wavevectors, with the long-ranged forces of the Born charges. A mode's diffusivity sums its couplings to the others by the heat flux, and we gave that sum's delta function a Gaussian's standard deviation of 1.5 meV, which is four spacings of the lower half of the modes. The modes have Bose–Einstein statistics, and the structure is frozen at every temperature. Anharmonicity, the long free paths of sound waves, any electrons' heat and a film's interfaces are left out.", "known_error": "It usually reads low, and it failed its check on films. For about 55 bulk oxide glasses at room temperature, it gave a median 0.8 of the measured value, and 0.65 to 1.1 for eight in ten. About a quarter of those were measured as diffusivities, which we multiplied by our own heat capacities. For 19 oxide and nitride films the median was 0.8 too, but that range was 0.5 to 1.6, and it predicted the changes between one laboratory's films no better than assuming none. In–Zn and In–Ga–Zn oxides read 0.45 to 0.75, and no oxide of Hf or Zr could be checked. Other temperatures are nearly unchecked, and the cold values can be much lower still, as Si₃N₄'s was at 100 K.", "at_300_k_w_per_m_k": 0.95, "along_x_y_and_z_at_300_k_w_per_m_k": [0.953, 1.0, 0.898], "by_temperature_w_per_m_k": {"100 K": 0.468, "150 K": 0.653, "200 K": 0.783, "250 K": 0.878, "300 K": 0.95, "400 K": 1.05, "500 K": 1.11, "600 K": 1.15}}, "dielectric_response": {"method": "Perturbation theory in r²SCAN+rVV10 by our DFT code, on a shifted 2×2×2 mesh, with the ions' part from the harmonic modes at Γ. One soft mode can dominate that part in a cell.", "known_error": "These weren't themselves checked against measurements. In 356 oxide cells both constants were a median 2% above those of a method in VASP, whose static constant erred by about 25% against measured oxides. That one was 1.6 to 1.8 times too high for five of nine films with much La or Zr, and only 0.4 to 0.6 of the four highest measured constants, those of Nb₂O₅, SrTa₂O₆, LaLuO₃ and a bismuth borate.", "electronic_dielectric_constant": 2.19, "static_dielectric_constant": 3.9, "mean_born_charges_e": {"B": 2.26, "O": -1.6, "Si": 3.22}}, "run_times": ["r²SCAN+rVV10 relaxation, perturbation theory with a field and Allen–Feldman sums in our DFT code (101 atoms): 438 s on 16 vCPUs (AMD EPYC)."]}